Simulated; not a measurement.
{"formula": "Li3N", "space_group": "P6/mmm", "property": "the elastic constants, and the bulk, shear and Young's moduli", "method": {"name": "small strains, starting from the crystal as relaxed in r²SCAN+D4", "program": "our DFT code", "run_in": "r²SCAN+D4", "as_run": ["Our DFT code strained the relaxed crystal, in r²SCAN+D4."], "in_general": "The cell is strained slightly along each independent direction, its atoms are relaxed, and the elastic constants are read from the stresses, in the ground state's own method and magnetic order. The moduli are Hill's means for a dense polycrystal at 0 K. They say how a perfect crystal gives at first, and nothing of when it yields or breaks. Our DFT code, VASP or ABINIT gives the forces and stresses, and our own scripts fit the constants to them. Outside our DFT code they also relax the atoms, and they correct VASP's stress for its cutoff."}, "notes": ["Our DFT code strained the relaxed crystal, in r²SCAN+D4."], "caution": "Some of these results are doubtful; see the notes after them.", "structure": {"cell": {"a": 3.601, "c": 3.845}, "sites": [["Li", "1a", 0, 0, 0], ["Li", "2d", "1/3", "2/3", 0.5], ["N", "1b", 0, 0, 0.5]], "relaxed_in": "r²SCAN+D4", "starting_structure": "a measured one from the Crystallography Open Database"}, "values": {"bulk_modulus_in_GPa": 54, "shear_modulus_in_GPa": 34, "Young's_modulus_in_GPa": 85}, "notes_on_the_results": {"notes": ["Elastic constants in GPa (atoms relaxed under strains of about 1%, x along a and y in the plane of a and b): C₁₁ = 124, C₁₂ = 29.0, C₁₃ = 5.9, C₃₃ = 155, C₄₄ = 16.3.", "A polycrystal, by Hill's mean: bulk modulus 53.9 GPa, shear modulus 34.2 GPa, Young's modulus 84.7 GPa, Poisson's ratio 0.24. The crystal is so anisotropic that the mean is only a rough guide, since Reuss's and Voigt's bounds put the shear modulus between 28.1 and 40.3 GPa.", "A scan of these strained cells with the program dftd4 found no sharp step in D4."]}, "run_times": {"this_calculation": ["Our DFT code, r²SCAN+D4 relaxation in a fixed cell for the elastic constants, 5 runs (4 atoms, 8×8×8 k-mesh): from 2 s (1 step) to 23 s (11 steps) on 4 vCPUs (Intel Xeon), summing to 52 s.", "dftd4, D4 dispersion coefficients under strain (4 atoms): 1 s on 4 vCPUs (Intel Xeon).", "Together these used 3.5 vCPU-minutes."]}}